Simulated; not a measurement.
{"formula": "Ac2GaSi", "space_group": "P2_1/m", "property": "electric field gradients and quadrupole couplings", "method": {"name": "r²SCAN", "program": "dft", "known_error": "These runs use the DFT code's usual PAW data, as the ground state did."}, "notes": ["The gradients are for atoms at rest. Vzz is the tensor's principal value of largest size. A coupling is the size of eQVzz/h, for the isotope's tabulated quadrupole moment Q (Stone, IAEA, INDC(NDS)-0833, 2021). A site's number counts its element's sites in the structure's order.", "We haven't compared a gradient at Ac1 and Ac2 with measurement, so the known error doesn't cover it.", "The gradients are those of the magnetic state, whose order, uneven filling of the orbitals or slight distortion can give a site a gradient or an asymmetry that the structure's symmetry forbids. Where it makes a site's atoms differ, the largest is given. An NQR line leaves out the hyperfine field of that order, which would split it.", "The values leave out spin–orbit coupling.", "The remaining notes are on the crystal's structure and ground state.", "r²SCAN can give a metal moments that are too large, or that the real one lacks, and can choose the wrong order."], "caution": "Some of these results are doubtful; see the notes after them.", "structure": {"cell": {"a": 6.438, "b": 4.226, "c": 9.291, "beta": 108.55}, "sites": [["Ac", "2e", 0.2129, 0.25, 0.4287], ["Ac", "2e", 0.7172, 0.25, 0.9293], ["Ga", "2e", 0.6539, 0.25, 0.2808], ["Si", "2e", 0.1531, 0.25, 0.7832]], "relaxed_in": "r²SCAN", "starting_structure": "a calculated one from the Alexandria database"}, "values": {"sites": {"Ac1": {"Vzz_1e21_V_per_m2": -3.71, "asymmetry": 0.57}, "Ac2": {"Vzz_1e21_V_per_m2": -4.08, "asymmetry": 0.94}, "Ga": {"Vzz_1e21_V_per_m2": 4.36, "asymmetry": 0.95, "Vzz_axis": "along b", "isotope": "69Ga", "quadrupole_coupling_size_MHz": 18.0, "highest_NQR_line_MHz": 10.3}, "Si": {"Vzz_1e21_V_per_m2": -1.99, "asymmetry": 0.84}}}, "ground_state": {"method": "r²SCAN", "program": "dft", "energy_above_hull_meV_per_atom": 5, "magnetic_order": "ferrimagnetic"}, "notes_on_the_results": {"notes": ["At Ac1, Ac2 and Si, a coarser mesh of k-points may change the gradient by up to a quarter, or by 0.04 × 10²¹ V/m² where it is small.", "Where the asymmetry is near 1, Vzz's sign and axis say little."]}, "run_times": {"this_property": ["r²SCAN single point with electric field gradients (8 atoms, 1,694 k-points, spin-polarised): 3.0 min on 16 vCPUs (Intel Xeon).", "r²SCAN single point with electric field gradients on a coarser k-mesh as a check (8 atoms, 864 k-points, spin-polarised): 2.5 min on 16 vCPUs (Intel Xeon).", "Together these used 89 vCPU-minutes."]}}